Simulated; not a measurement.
{"formula": "ZrTeSeS", "space_group": "P2_1/m", "property": "surface energy and work function", "of": {"face": "(1 0 0)", "termination": "Se, with S at 0.10 Å beneath it as cut"}, "method": {"name": "r²SCAN+rVV10 on a slab", "program": "dft", "known_error": "In our r²SCAN tests, work functions were 0.2 eV too low on average and up to 0.7 (37 faces of 16 crystals), and five elements' mean surface energies within 21% of measurement; compounds' are untested."}, "notes": ["The surface stress is rough: in our test on one face of a metal, it went from 0.8 to 1.9 N/m with the mesh and the thickness.", "Layers, chains or molecules can stay where the learned potential left them, with forces under the limit, so the outer atoms' moves are unsure.", "The cut breaks 5.1 Te–Se (2.88 Å) and 5.1 Zr–S (2.88 Å) bonds per nm², for the two new faces together.", "The slab is bare and stoichiometric. A learned potential (PET-OMat) chose its cut and starting positions, from which r²SCAN+rVV10 relaxed it. A reconstruction may have been missed, and no other thickness was tried.", "The values leave out spin–orbit coupling."], "caution": "Some of these results are doubtful; see the notes after them.", "structure": {"cell": {"a": 5.348, "b": 3.793, "c": 10.307, "beta": 110.14}, "sites": [["Zr", "2e", 0.1514, 0.25, 0.3605], ["Te", "2e", 0.2103, 0.25, 0.8473], ["Se", "2e", 0.7045, 0.25, 0.7935], ["S", "2e", 0.725, 0.25, 0.455]], "relaxed_in": "r²SCAN+rVV10", "starting_structure": "a calculated one from the Open Quantum Materials Database", "slab": {"atoms": 24, "thickness_A": 15.1, "surface_cell": {"a": 3.79, "b": 10.31, "gamma": 90.0}}}, "values": {"surface_energy_J_per_m2": 0.32, "work_function_eV": null, "tensile_surface_stress_averaged_over_directions_N_per_m": 0.1, "outer_atoms_move_out_from_slab_middle_A": {"Se": 0.15}}, "ground_state": {"method": "r²SCAN+rVV10", "program": "dft", "energy_above_hull_meV_per_atom": 53, "magnetic_order": "none"}, "notes_on_the_results": {"notes": ["The crystal has next to no gap, but the slab has one of 0.35 eV, and its Fermi level is taken at the middle of that. So its levels are unreliable, and aren't given as values.", "The remaining notes are on the crystal's structure and ground state.", "The crystal's relaxation moved far from the starting structure.", "The ground state's bands, in r²SCAN+rVV10, touch or overlap only slightly, and that functional can close a real gap."]}, "run_times": {"this_property": ["The learned potential PET-OMat, first guess at the structure, which DFT may not use (8 atoms): 9 s on 4 vCPUs (AMD EPYC).", "The learned potential PET-OMat, screening and relaxations of candidate slabs, 3 runs (at most 112 atoms): from 44 s (1 face) to 2.6 min (13 faces) on 16 vCPUs (AMD EPYC), summing to 4.3 min.", "r²SCAN+rVV10 relaxation in a fixed cell, 4 runs (cell with vacuum): from 20 s (16 atoms, 70 k-points, 4 steps) to 87 s (24 atoms, 40 k-points, 7 steps) on 16 vCPUs (Intel Xeon), summing to 4.0 min.", "r²SCAN+rVV10 single point, 7 runs: from 11 s (8 atoms, 1,170 k-points) to 63 s (24 atoms, 90 k-points, cell with vacuum) on 16 vCPUs, summing to 3.3 min.", "r²SCAN+rVV10 single point with band energies, 4 runs (cell with vacuum): from 13 s (16 atoms, 165 k-points, bands at 33 k-points) to 69 s (24 atoms, 90 k-points, bands at 21 k-points) on 16 vCPUs, summing to 2.4 min.", "Together these used 3.7 vCPU-hours.", "These runs were for 4 cuts of its faces together."]}}